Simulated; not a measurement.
{"material": "GaN with Li on 4.17% of the cation sites and Nb on 4.17% of the cation sites, stress-free", "wanted": "its permittivity, stiffness and piezoelectric constants", "series": ["GaN with 2 Li on cation sites and 2 X on cation sites, in a cell of 48 formula units, stress-free: the element X changes", "GaN with n Li on cation sites and n Nb on cation sites, in a cell of 48 formula units, stress-free: the number n changes"], "method": "Plane-wave PAW DFT in our DFT code, at 0 K, in a neutral periodic cell of 48 formula units, Ga44Li2Nb2N48, with a smooth cutoff centred at 570 eV (510 in HSE06). Structures were searched with the learned potential PET-MAD, and relaxed on the forces of r²SCAN+rVV10. The cations are in one fixed quasi-random arrangement. The cell's a and c are relaxed, and it keeps its hexagonal shape. Values in r²SCAN, PBEsol, LDA and HSE06 are each relaxed again in that functional, on its own lattice. Gaps are between the last filled and the first empty level on four k-points that include Γ, after a search for lower electronic states. Optical permittivities and Born charges are by perturbation theory, on k-points that our DFT code refines. The ions' harmonic response, the stiffness and the Berry phases are by finite differences on a shifted 2×2×2 k-mesh, and in HSE06 on those four points.", "definitions": "Permittivities are relative and at fixed strain, stiffnesses are at fixed field, and piezoelectric constants are the proper ones. All are those of one domain, with no part from moving walls, hopping defects or a change of phase. Axis 3 is c, from a cation to the anion that it bonds along c, and the tensors are averaged about it. d33f = e33/C33 and e31f = e31 − e33·C13/C33 are a clamped film's, kt² = e33²/(e33² + ε₀·ε33·C33), and the sound speed is the longitudinal one at open circuit. The effective polar frequency is that at which one vibration with all the Born charges' strength would give the ions' part of the permittivity. The shifts are means along axis 3, for a field or a strain along it, and linearity is tested only there. Coordinations are Hoppe's effective ones.", "known_errors": ["Mean errors of r²SCAN+rVV10 against measurements at room temperature, with marks that were set beforehand: undoped wurtzites' stiffness, 5% on 15 values (mark 10%); undoped wurtzites' piezoelectric constants, 17% on 6 values (mark 20%); undoped wurtzites' static permittivity, 8% on 5 values (mark 15%); d33 in wurtzite alloys other than AlScN, 57% on 4 values (mark 30%), which misses; their gain in d33, 37% on 6 changes with doping (mark 50%); wurtzites' optical permittivity, 12% on 11 values (mark 10%) and 37% on 5 changes with doping (mark 50%), which misses.", "For GaN alone, the sizes were off by these amounts: static permittivity +0 to +1% (2 values); stiffness −2 to +5% (5 values); optical permittivity +1% (1 value).", "Most alloys' measured values are films' or resonators', and laboratories differ by up to about half, so that error may not all be the method's. Strained films, GaN's piezoelectric constants and hosts other than AlN, GaN and ZnO weren't checked against measurements.", "Against denser k-meshes, in three alloys, the semilocal permittivities, stiffnesses and e33 moved by 0.2% at most, and the shears' e by under 2%.", "In 8 polar cells VASP, along our DFT code's patterns of shifts, differed on average by 12.6% in the ions' part of ε33, 1.2% in e33 and 0.3% in C33.", "In 12 nitride alloys, the standard deviation between two or three quasi-random arrangements was 0 to 8% in e33, 1 to 12% in d33f and 0 to 5% in ε33."], "phases": {"wurtzite": {"static_permittivity_33": {"r²SCAN+rVV10": 11.63, "r²SCAN": 11.72, "PBEsol": 12.38, "LDA": 11.9, "HSE06": 11.4}, "static_permittivity_11": {"r²SCAN+rVV10": 10.19, "r²SCAN": 10.26, "PBEsol": 10.83, "LDA": 10.44, "HSE06": 9.92}, "optical_permittivity_33": {"r²SCAN+rVV10": 5.78, "r²SCAN": 5.77, "PBEsol": 6.32, "LDA": 6.14, "HSE06": 5.4}, "optical_permittivity_11": {"r²SCAN+rVV10": 5.58, "r²SCAN": 5.56, "PBEsol": 6.07, "LDA": 5.91, "HSE06": 5.23}, "e33_C_per_m2": {"r²SCAN+rVV10": 0.87, "r²SCAN": 0.8, "PBEsol": 0.84, "LDA": 0.92, "HSE06": 0.84}, "e31_C_per_m2": {"r²SCAN+rVV10": -0.41, "r²SCAN": -0.38, "PBEsol": -0.4, "LDA": -0.44, "HSE06": -0.38}, "e15_C_per_m2": {"r²SCAN+rVV10": -0.28, "r²SCAN": -0.25, "PBEsol": -0.26, "LDA": -0.29, "HSE06": -0.26}, "d33_pm_per_V": {"r²SCAN+rVV10": 3.3, "r²SCAN": 3.0, "PBEsol": 3.4, "LDA": 3.5, "HSE06": 3.1}, "d31_pm_per_V": {"r²SCAN+rVV10": -1.6, "r²SCAN": -1.4, "PBEsol": -1.6, "LDA": -1.7, "HSE06": -1.5}, "d15_pm_per_V": {"r²SCAN+rVV10": -3.1, "r²SCAN": -2.8, "PBEsol": -3.2, "LDA": -3.4, "HSE06": -2.8}, "d33f_pm_per_V": {"r²SCAN+rVV10": 2.44, "r²SCAN": 2.26, "PBEsol": 2.5, "LDA": 2.54, "HSE06": 2.36}, "e31f_C_per_m2": {"r²SCAN+rVV10": -0.65, "r²SCAN": -0.59, "PBEsol": -0.64, "LDA": -0.7, "HSE06": -0.6}, "thickness_coupling_kt2_percent": {"r²SCAN+rVV10": 2.0, "r²SCAN": 1.7, "PBEsol": 1.9, "LDA": 2.2, "HSE06": 1.9}, "C33_GPa": {"r²SCAN+rVV10": 358, "r²SCAN": 355, "PBEsol": 338, "LDA": 361, "HSE06": 356}, "C11_GPa": {"r²SCAN+rVV10": 334, "r²SCAN": 331, "PBEsol": 315, "LDA": 334, "HSE06": 337}, "C12_GPa": {"r²SCAN+rVV10": 131, "r²SCAN": 127, "PBEsol": 123, "LDA": 133, "HSE06": 128}, "C13_GPa": {"r²SCAN+rVV10": 98, "r²SCAN": 94, "PBEsol": 93, "LDA": 101, "HSE06": 96}, "C44_GPa": {"r²SCAN+rVV10": 88, "r²SCAN": 89, "PBEsol": 83, "LDA": 87, "HSE06": 92}, "sound_speed_along_c_km_per_s": {"r²SCAN+rVV10": 7.83, "r²SCAN": 7.8, "PBEsol": 7.62, "LDA": 7.78, "HSE06": 7.83}, "gap_eV": {"r²SCAN+rVV10": 2.16, "r²SCAN": 2.16, "PBEsol": 1.7, "LDA": 1.86, "HSE06": 3.03}, "lattice_constants_A": {"r²SCAN+rVV10": [3.193, 5.178], "r²SCAN": [3.2, 5.189], "PBEsol": [3.198, 5.188], "LDA": [3.168, 5.142], "HSE06": [3.201, 5.182]}, "what_explains_them_in_r²SCAN+rVV10": {"c_over_a": 1.622, "mean_u": 0.3777, "least_and_most_buckling_of_a_column_A": [0.58, 0.66], "volume_per_cation_site_A3": 22.86, "density_g_per_cm3": 5.963, "by_element": {"Ga": {"coordination": 3.9, "bond_A": 1.943, "bader_charge_e": 1.66, "born_charge_11_33_e": [2.67, 2.81], "shift_against_N_pm_per_MV_per_cm": 0.26, "shift_against_N_pm_per_percent_of_strain": 0.87}, "Li": {"coordination": 3.9, "bond_A": 2.036, "bader_charge_e": 0.87, "born_charge_11_33_e": [0.95, 1.03], "shift_against_N_pm_per_MV_per_cm": 0.22, "shift_against_N_pm_per_percent_of_strain": 0.86}, "Nb": {"coordination": 4.0, "bond_A": 1.948, "bader_charge_e": 2.38, "born_charge_11_33_e": [3.82, 4.48], "shift_against_N_pm_per_MV_per_cm": 0.23, "shift_against_N_pm_per_percent_of_strain": 1.48}, "N": {"coordination": 4.0, "bond_A": 1.948, "bader_charge_e": -1.66, "born_charge_11_33_e": [-2.65, -2.8]}}, "effective_polar_frequency_11_33_per_cm": [537, 505], "ions'_part_of_the_permittivity_33": {"linear": 5.84, "between fields of ±1 MV/cm": 5.84}, "with_the_ions_clamped": {"e33_C_per_m2": -0.89, "C33_GPa": 444}, "ions'_part_of_e33_C_per_m2": {"linear": 1.76, "between strains of ±0.5%": 1.76}}}}, "changes": {"from": "GaN, stress-free", "the wurtzite phase's static permittivity along c": {"r²SCAN+rVV10": 1.09, "r²SCAN": 1.09, "PBEsol": 1.19, "LDA": 1.2, "HSE06": 1.12, "methods_agree_on_the_sign": "yes"}, "the wurtzite phase's e33, in C/m²": {"r²SCAN+rVV10": 0.08, "r²SCAN": 0.07, "PBEsol": 0.09, "LDA": 0.11, "HSE06": 0.07, "methods_agree_on_the_sign": "yes"}, "the wurtzite phase's d33 with its plane clamped, in pm/V": {"r²SCAN+rVV10": 0.48, "r²SCAN": 0.44, "PBEsol": 0.54, "LDA": 0.56, "HSE06": 0.44, "methods_agree_on_the_sign": "yes"}, "the wurtzite phase's thickness coupling kt², in %": {"r²SCAN+rVV10": 0.4, "r²SCAN": 0.3, "PBEsol": 0.4, "LDA": 0.5, "HSE06": 0.3, "methods_agree_on_the_sign": "yes"}, "the wurtzite phase's C33, in GPa": {"r²SCAN+rVV10": -46, "r²SCAN": -44, "PBEsol": -44, "LDA": -48, "HSE06": -45, "methods_agree_on_the_sign": "yes"}}, "r²SCAN+rVV10_structure_of_the_wurtzite_phase": {"cell_A": [[9.579, 0.0, 0.0], [0.0, 11.061, 0.0], [0.0, 0.0, 10.356]], "fractional_positions": {"Ga": "0.0009 0.0007 0.9996; 0.1678 0.2488 0.9983; 0.0009 0.1664 0.2502; 0.1644 0.4136 0.2460; 0.0043 0.9993 0.5006; 0.1689 0.2409 0.5019; 0.0000 0.1666 0.7498; 0.1645 0.4135 0.7516; 0.9996 0.4996 0.9989; 0.1658 0.7515 0.9987; 0.0056 0.6653 0.2531; 0.1673 0.9187 0.2543; 0.9944 0.5000 0.5048; 0.1622 0.7579 0.5030; 0.0002 0.6661 0.7499; 0.1695 0.9201 0.7492; 0.3328 0.0010 0.9977; 0.4996 0.2512 0.9963; 0.3330 0.1662 0.2527; 0.4978 0.4101 0.2459; 0.4982 0.2394 0.5058; 0.3373 0.1638 0.7474; 0.3359 0.4982 0.9984; 0.4986 0.7518 0.9928; 0.3278 0.6672 0.2472; 0.4979 0.9248 0.2550; 0.4982 0.7605 0.5043; 0.3325 0.6702 0.7507; 0.4970 0.9214 0.7480; 0.6665 0.0009 0.9992; 0.8328 0.2486 0.9987; 0.6666 0.1664 0.2504; 0.8381 0.4118 0.2515; 0.6648 0.9997 0.5015; 0.8333 0.2469 0.5020; 0.6631 0.1681 0.7487; 0.8303 0.4161 0.7500; 0.6638 0.4965 0.9899; 0.8354 0.7520 0.9938; 0.8350 0.9241 0.2534; 0.6714 0.4951 0.5087; 0.8379 0.7546 0.5034; 0.6675 0.6650 0.7489; 0.8339 0.9191 0.7497", "Li": "0.3327 0.0014 0.5007; 0.5042 0.4128 0.7517", "Nb": "0.3325 0.4989 0.4982; 0.6670 0.6672 0.2477", "N": "0.0003 0.0008 0.1877; 0.1656 0.2498 0.1869; 0.9995 0.1665 0.4382; 0.1622 0.4173 0.4382; 0.0001 0.0007 0.6892; 0.1666 0.2499 0.6892; 0.0001 0.1670 0.9385; 0.1668 0.4175 0.9394; 0.9994 0.5005 0.1889; 0.1659 0.7504 0.1877; 0.9990 0.6646 0.4403; 0.1601 0.9139 0.4361; 0.0001 0.4990 0.6911; 0.1652 0.7507 0.6902; 0.9999 0.6662 0.9393; 0.1652 0.9161 0.9402; 0.3325 0.0000 0.1869; 0.5012 0.2473 0.1874; 0.3331 0.1762 0.4340; 0.5046 0.4177 0.4374; 0.3322 0.9989 0.6961; 0.5001 0.2445 0.6873; 0.3331 0.1673 0.9393; 0.4988 0.4168 0.9478; 0.3322 0.5001 0.1931; 0.4980 0.7494 0.1879; 0.3334 0.6689 0.4384; 0.5081 0.9146 0.4357; 0.3226 0.5059 0.6793; 0.5006 0.7498 0.6901; 0.3324 0.6663 0.9391; 0.5011 0.9167 0.9398; 0.6674 0.9997 0.1877; 0.8336 0.2492 0.1880; 0.6684 0.1660 0.4376; 0.8339 0.4144 0.4382; 0.6682 0.9990 0.6896; 0.8337 0.2497 0.6894; 0.6671 0.1663 0.9385; 0.8339 0.4162 0.9399; 0.6686 0.4997 0.1909; 0.8357 0.7511 0.1892; 0.6675 0.6655 0.4352; 0.8340 0.9177 0.4396; 0.6739 0.5043 0.6887; 0.8343 0.7517 0.6899; 0.6675 0.6671 0.9419; 0.8339 0.9174 0.9392"}}, "run_times": ["one phase's search with PET-MAD, and its r²SCAN+rVV10 relaxations in our DFT code, 2 runs (96 atoms): 142 to 336 s each on 8 vCPUs (Intel Xeon).", "r²SCAN+rVV10 relaxations and responses to fields and strains, for 1 phase, in our DFT code (96 atoms): 2,350 s on 16 vCPUs (AMD EPYC).", "the phases relaxed again in r²SCAN, in our DFT code, with steps from PET-MAD (96 atoms): 99 s on 8 vCPUs (Intel Xeon).", "r²SCAN relaxations and responses to fields and strains, for 1 phase, in our DFT code (96 atoms): 1,177 s on 16 vCPUs (AMD EPYC 9R45).", "the phases relaxed again in PBEsol, in our DFT code, with steps from PET-MAD (96 atoms): 45 s on 8 vCPUs (AMD EPYC).", "PBEsol relaxations and responses to fields and strains, for 1 phase, in our DFT code (96 atoms): 2,957 s on 16 vCPUs (Intel Xeon).", "the phases relaxed again in LDA, in our DFT code, with steps from PET-MAD (96 atoms): 64 s on 8 vCPUs (Intel Xeon).", "LDA relaxations and responses to fields and strains, for 1 phase, in our DFT code (96 atoms): 1,394 s on 16 vCPUs (AMD EPYC).", "HSE06 relaxations and responses to fields and strains, for 1 phase, in our DFT code (96 atoms): 5,143 s on 16 vCPUs (AMD EPYC 9R45)."]}